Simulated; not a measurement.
{"formula": "BaHI", "space_group": "P4/nmm", "property": "lattice thermal conductivity", "of": {"temperature_K": 300}, "method": {"name": "the phonons' Boltzmann equation with three-phonon, four-phonon and isotope scattering, and wave-like tunnelling between branches, on forces from r²SCAN+rVV10", "program": "The DFT code, phono3py 4.13 and FourPhonon 1.3, with our own scripts for the force constants", "known_error": "In our test of r²SCAN near 300 K on 44 crystals that are bonded in three dimensions, it lay typically 13% above single crystals' measured values and 50% above polycrystals', and one in ten was off by a factor of 2. None of those was a metal or a magnet, or held hydrogen."}, "notes": ["The conductivity is a mean over directions, for the perfect lattice as it is at 0 K, whether or not that survives to this temperature.", "The force constants were fitted to the forces in 108 randomly displaced supercells, with Born charges found by perturbation theory with r²SCAN.", "The strongest bonds set the cubic forces' share, which says little of a loosely held atom.", "The carriers' medians are weighted by the heat that each mode carries, and that of the free path needn't be the product of the other two. These medians follow whichever modes still carry the heat, so more scattering can raise them.", "Branches are counted from the lowest at each wavevector.", "The phonons' mesh has 2,025 wavevectors, and a listed mode's share of the heat is that of all its equivalent wavevectors together. The modes nearest Γ also stand for the longer waves that the mesh misses, so their shares, and those of the lowest frequencies, depend on the mesh. The four-phonon rates are sampled at random, so the lifetime and share of a mode that is scattered mostly that way can be far off.", "Tunnelling between branches is in the conductivity, and is left out of the shares of the heat and of the medians.", "Hydrogen's zero-point motion is large, and its effect on the force constants is left out. In our test, r²SCAN gave LiH 1.5 times its measured conductivity, and NaH 3 times a pressed pellet's.", "Wavevectors q are in the reciprocal axes of the conventional cell.", "The values leave out spin–orbit coupling.", "The remaining notes are on the crystal's structure and ground state.", "The gap in r²SCAN+rVV10 is typically 20 to 30% too narrow, by our tests."], "values": {"conductivity_W_per_m_K": 2.2, "conductivity_by_axis_W_per_m_K": {"a": 2.5, "b": 2.5, "c": 1.5}, "isotopically_pure_conductivity_W_per_m_K": 2.2, "conductivity_in_100_nm_grains_W_per_m_K": 1.8, "conductivity_by_axis_within_one_100_nm_grain_W_per_m_K": {"a": 2.0, "b": 2.0, "c": 1.2}, "frequency_below_which_heat_is_carried_in_100_nm_grains_cm-1": {"50%": 57, "90%": 86}, "percent_of_heat_by_the_lowest_three_branches_in_100_nm_grains": 52, "lattice_thermal_diffusivity_mm2_per_s": 1.9, "isochoric_heat_capacity_MJ_per_m3_K": 1.14, "heat_carriers": {"median_free_path_nm": 12, "median_speed_km_per_s": 1.5, "median_lifetime_ps": 9.1, "percent_of_heat_capacity_that_carries_half_the_heat": 5.3}, "frequency_below_which_heat_is_carried_cm-1": {"50%": 49, "90%": 84}, "percent_of_heat_by_frequency_cm-1": {"0 to 10": 2, "10 to 20": 12, "20 to 30": 11, "30 to 40": 13, "40 to 50": 12, "50 to 60": 10, "60 to 70": 15, "70 to 80": 10, "80 to 90": 8, "90 to 100": 3, "over 100": 3}, "percent_of_heat_by_branch": {"1": 20, "2": 17, "3": 22, "4": 7, "5": 11, "6": 7, "7 to 18": 15}, "modes_that_carry_the_most_heat": [{"branch": 3, "at": "q = (1/15, 0, 0)", "equivalent_wavevectors": 4, "frequency_cm-1": 15, "speed_km_per_s": 3.2, "lifetime_ps": 89, "percent_of_heat": 3.8}, {"branch": 1, "at": "q = (1/15, 1/15, 0)", "equivalent_wavevectors": 4, "frequency_cm-1": 12, "speed_km_per_s": 1.7, "lifetime_ps": 190, "percent_of_heat": 2.1}, {"branch": 3, "at": "q = (1/15, 0, 1/9)", "equivalent_wavevectors": 8, "frequency_cm-1": 21, "speed_km_per_s": 3.1, "lifetime_ps": 24, "percent_of_heat": 1.7}, {"branch": 2, "at": "q = (1/15, 1/15, 1/9)", "equivalent_wavevectors": 8, "frequency_cm-1": 15, "speed_km_per_s": 1.8, "lifetime_ps": 52, "percent_of_heat": 1.1}, {"branch": 1, "at": "q = (1/15, 0, 0)", "equivalent_wavevectors": 4, "frequency_cm-1": 9, "speed_km_per_s": 2.0, "lifetime_ps": 69, "percent_of_heat": 1.1}, {"branch": 3, "at": "q = (2/15, 1/15, 1/9)", "equivalent_wavevectors": 16, "frequency_cm-1": 38, "speed_km_per_s": 3.1, "lifetime_ps": 10, "percent_of_heat": 1.1}, {"branch": 3, "at": "q = (2/15, 0, 1/9)", "equivalent_wavevectors": 8, "frequency_cm-1": 34, "speed_km_per_s": 3.0, "lifetime_ps": 18, "percent_of_heat": 0.9}, {"branch": 3, "at": "q = (1/15, 1/15, 1/9)", "equivalent_wavevectors": 8, "frequency_cm-1": 27, "speed_km_per_s": 3.3, "lifetime_ps": 13, "percent_of_heat": 0.9}], "heat_capacity_weighted_anharmonic_linewidth_percent_of_frequency": 2.8, "cubic_forces_at_classical_thermal_displacements_percent_of_harmonic": 20, "four_phonon_percent_of_heat_carrying_phonons_scattering": 22, "tunnelling_percent_of_conductivity": 4}, "structure": {"origin_choice": 2, "cell": {"a": 4.713, "c": 7.689}, "sites": [["Ba", "2c", 0.25, 0.25, 0.1731], ["H", "2a", 0.75, 0.25, 0], ["I", "2c", 0.25, 0.25, 0.6591]], "relaxed_in": "r²SCAN+rVV10", "starting_structure": "a measured one from the Crystallography Open Database"}, "ground_state": {"method": "r²SCAN+rVV10", "program": "dft", "energy_above_hull_meV_per_atom": 0, "magnetic_order": "none"}, "notes_on_the_results": {"notes": ["The conductivity would be 36% higher without four-phonon scattering, and 1% lower in the relaxation-time approximation.", "Our own correction for the longest sound waves, which phono3py's mesh samples poorly, gives 6% of the conductivity.", "The grains' walls are taken to scatter every phonon. The conductivity in grains includes 0.08 W/(m K) of tunnelling, which was calculated again with the walls' scattering added to the modes' widths. The values by axis within one grain include tunnelling.", "Tunnelling isn't calculated again for the mean values without four-phonon scattering and with one isotope of each element, but is held at 0.08 W/(m K).", "By the fitted force constants, the lowest optical mode at Γ is 65 cm⁻¹, moving the atoms mostly perpendicular to c, with 63% of its kinetic energy on I and 37% on Ba; and the lowest mode of the waves that double the cell, at Z, is 34 cm⁻¹, moving the atoms mostly perpendicular to c, with 66% of its kinetic energy on Ba and 34% on I. Under 40 cm⁻¹ the fit can be off by tens of cm⁻¹, and can hide a weak instability. A mode can be low because its atoms are heavy, so these shares needn't show which atom is held most loosely.", "A separate calculation of its harmonic spectrum, by frozen waves, found no imaginary mode at its own wavevectors."]}, "run_times": {"this_property": ["Drawing of randomly displaced supercells: 1 s on 4 vCPUs (AMD EPYC).", "r²SCAN+rVV10 single point, 88 runs: from 7 s (18 atoms, 2×2×2 k-mesh) to 18 s (30 atoms, 6 k-points) on 4 vCPUs (AMD EPYC), summing to 19 min.", "r²SCAN+rVV10 single point, 24 runs (30 atoms): from 6 s to 10 s (both of those: 2×2×2 k-mesh) on 16 vCPUs (AMD EPYC), summing to 3.0 min.", "r²SCAN DFPT permittivity and Born charges with their ground state (6 atoms, 75 k-points, further k-points of its own for the field's response): 18 s on 4 vCPUs (AMD EPYC).", "phono3py and FourPhonon, phonon Boltzmann transport with three-phonon scattering and randomly sampled four-phonon processes, after a fit of force constants to given forces (6 atoms, 2,025 three-phonon q-points): 3.7 min on 16 vCPUs (AMD EPYC).", "Together these used 3.1 vCPU-hours."]}}